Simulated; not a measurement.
{"formula": "C26H38N4NiO4", "space_group": "P-1", "property": "relaxed structure and formation energy", "method": {"name": "r²SCAN+rVV10", "program": "dft", "known_error": "On molecular and organic crystals with hydrogen in our tests, none with a Hubbard U, it put 14 formation energies 0.1 eV per atom below their measured enthalpies, and made volumes 5% too small, on average. Its competing phases and elements may have used any of our builds. Put on one zero, their energies agreed within 0.13 meV per atom in nine of ten, but about one magnetic run in fifty ended in another state."}, "notes": ["The hull is built from a list of measured and predicted phases of these elements, in the same method. Most of those were relaxed by a learned potential and then loosely by DFT, which in a few left the potential's cell as it was.", "In our tests the cohesive energies of 22 transition metals missed by 0.4 eV per atom on average, and a compound carries its elements' errors in proportion.", "The formation energy leaves out zero-point energy, which matters with so much hydrogen.", "The cohesive energy is relative to free atoms, and not to free molecules.", "An organic compound can lie far above the hull and still keep, since its bonds change only over high barriers.", "The groups are judged by their atoms' distances, and leave out bonds to metals.", "A label such as N1 counts that element's sites, in the structure's order.", "The formation energy is relative to N₂ molecules, H₂ molecules, ferromagnetic fcc Ni, graphite and O₂ molecules.", "Our list of phases has no other structure of this formula, so none was compared.", "Without a U, the gap in r²SCAN+rVV10 of a compound with moments on an open d shell can be several times too narrow.", "r²SCAN+rVV10 can choose the wrong magnetic order, or give one to a crystal that really has none."], "caution": "Some of these results are doubtful; see the notes after them.", "structure": {"cell": {"a": 7.323, "b": 8.531, "c": 10.809, "alpha": 75.5, "beta": 72.03, "gamma": 70.97}, "sites": [["N", "2i", 0.0079, 0.2383, 0.8446], ["N", "2i", 0.286, 0.8618, 0.9369], ["H", "2i", 0.0115, 0.2612, 0.5008], ["H", "2i", 0.0052, 0.4921, 0.83], ["H", "2i", 0.1343, 0.5963, 0.0167], ["H", "2i", 0.1397, 0.6036, 0.2988], ["H", "2i", 0.1335, 0.8192, 0.2717], ["H", "2i", 0.1278, 0.3415, 0.9469], ["H", "2i", 0.2042, 0.1005, 0.6985], ["H", "2i", 0.2109, 0.3147, 0.6686], ["H", "2i", 0.2418, 0.001, 0.507], ["H", "2i", 0.3353, 0.1808, 0.4318], ["H", "2i", 0.3208, 0.1647, 0.7912], ["H", "2i", 0.3463, 0.5945, 0.4791], ["H", "2i", 0.3984, 0.567, 0.0893], ["H", "2i", 0.3854, 0.9326, 0.0705], ["H", "2i", 0.4684, 0.6437, 0.1989], ["H", "2i", 0.479, -0.0204, 0.3917], ["H", "2i", 0.5106, 0.7022, 0.8236], ["H", "2i", 0.5119, 0.616, 0.6404], ["H", "2i", 0.4277, 0.2126, 0.0277], ["Ni", "1a", 0, 0, 0], ["C", "2i", 0.0003, 0.3777, 0.9042], ["C", "2i", 0.0366, 0.84, 0.7744], ["C", "2i", 0.051, 0.1684, 0.3252], ["C", "2i", 0.0585, 0.7441, 0.5722], ["C", "2i", 0.1556, 0.7151, 0.2223], ["C", "2i", 0.197, 0.203, 0.7446], ["C", "2i", 0.2466, 0.7658, 0.7545], ["C", "2i", 0.2624, 0.6622, 0.5604], ["C", "2i", 0.3286, 0.0608, 0.4167], ["C", "2i", 0.3667, 0.6775, 0.1346], ["C", "2i", 0.3541, 0.7768, 0.8412], ["C", "2i", 0.3537, 0.6748, 0.6497], ["C", "2i", 0.4148, 0.8227, 0.0263], ["O", "2i", 0.0755, 0.0868, 0.1278], ["O", "2i", 0.2468, 0.0821, 0.3087]], "relaxed_in": "r²SCAN+rVV10", "before_relaxation": {"source": "a measured one from the Crystallography Open Database", "space_group": "P-1", "cell": {"a": 7.476, "b": 8.557, "c": 10.995, "alpha": 78.36, "beta": 73.98, "gamma": 73.73}, "sites": [["N", "2i", 0.0262, 0.2246, 0.8455], ["N", "2i", 0.2726, 0.8568, 0.9477], ["H", "2i", 0.0018, 0.2827, 0.4797], ["H", "2i", 0.0361, 0.4588, 0.8357], ["H", "2i", 0.0927, 0.605, 0.0356], ["H", "2i", 0.1086, 0.6412, 0.2902], ["H", "2i", 0.115, 0.826, 0.2678], ["H", "2i", 0.1311, 0.3405, 0.9414], ["H", "2i", 0.2164, 0.0922, 0.7135], ["H", "2i", 0.223, 0.2777, 0.6876], ["H", "2i", 0.248, 0.0003, 0.4744], ["H", "2i", 0.3001, 0.1714, 0.4449], ["H", "2i", 0.3137, 0.159, 0.795], ["H", "2i", 0.321, 0.5939, 0.5056], ["H", "2i", 0.3492, 0.5927, 0.1074], ["H", "2i", 0.3774, 0.922, 0.0754], ["H", "2i", 0.4191, 0.6624, 0.2024], ["H", "2i", 0.4487, 0.0188, 0.3885], ["H", "2i", 0.463, 0.71, 0.8438], ["H", "2i", 0.4678, 0.6229, 0.6537], ["H", "2i", 0.4735, 0.2136, 0.0026], ["Ni", "1a", 0, 0, 0], ["C", "2i", 0.0251, 0.3671, 0.9016], ["C", "2i", 0.0344, 0.828, 0.7803], ["C", "2i", 0.0492, 0.1879, 0.3179], ["C", "2i", 0.0567, 0.7267, 0.5821], ["C", "2i", 0.1284, 0.7334, 0.2248], ["C", "2i", 0.2109, 0.1849, 0.7522], ["C", "2i", 0.2343, 0.7599, 0.7645], ["C", "2i", 0.251, 0.6538, 0.5724], ["C", "2i", 0.3151, 0.0722, 0.4111], ["C", "2i", 0.3328, 0.6902, 0.1455], ["C", "2i", 0.3368, 0.7712, 0.8543], ["C", "2i", 0.3378, 0.6708, 0.6611], ["C", "2i", 0.3927, 0.8229, 0.0398], ["O", "2i", 0.0741, 0.0966, 0.1253], ["O", "2i", 0.2398, 0.1105, 0.3026]]}}, "values": {"formation_energy_eV_per_atom": -0.171, "energy_above_hull_meV_per_atom": 167, "cohesive_energy_eV_per_atom": 4.62, "band_gap_eV": 1.99, "gap_is_direct": false, "least_direct_gap_eV": 2.03, "density_g_per_cm3": 1.47, "volume_Å3_per_atom": 8.2, "magnetic_order": "ferromagnetic", "kind_of_order_is_decided_in_this_method": false, "net_moment_μB_per_formula_unit": 2.0, "covalent_groups_of_non_metals_per_formula_unit": {"C13H19N2O2": 2}, "dimensions_of_bonding": 0, "is_polar": false, "nearest_neighbours_Å": {"H–C": 1.08, "C–O": 1.28, "N–C": 1.29, "C–C": 1.37, "Ni–O": 2.0}, "neighbours": {"N1": "3 C (1 at 1.46, 1 at 1.47 and 1 at 1.48 Å) and 1 Ni at 2.29 Å", "N2": "2 C at 1.29 and 1.46 Å (115° apart) and 1 Ni at 2.04 Å", "H1, H2, H3, H4, H5, H6, H7, H8, H9, H10, H11, H12, H13, H14, H15, H16, H17, H18 and H19": "1 C at 1.08 to 1.11 Å", "Ni": "2 O at 2.00 Å and 4 N (2 at 2.04 and 2 at 2.29 Å) [NiO₂N₄ octahedron, uneven bonds, angles 81 to 99°]", "C1 and C6": "3 H at 1.09 to 1.10 Å and 1 N at 1.46 to 1.47 Å", "C2 and C3": "1 O at 1.28 to 1.36 Å and 2 C at 1.38 to 1.44 Å", "C4, C8 and C12": "1 H at 1.08 to 1.09 Å and 2 C at 1.37 to 1.41 Å (C–C–C 119 to 121°)", "C5 and C13": "2 H at 1.09 to 1.11 Å (108 to 110° apart), 1 N at 1.46 to 1.48 Å and 1 C at 1.52 to 1.53 Å (N–C–C 109 to 116°)", "C7": "3 C (1 at 1.41 and 2 at 1.43 Å)", "C9": "3 H at 1.09 Å and 1 O at 1.42 Å", "C10": "2 H at 1.10 Å (106° apart) and 2 C at 1.52 and 1.53 Å (C–C–C 115°)", "C11": "1 H at 1.10 Å, 1 N at 1.29 Å and 1 C at 1.43 Å (N–C–C 127°)", "O1": "1 C at 1.28 Å and 1 Ni at 2.00 Å (C–O–Ni 129°)", "O2": "2 C at 1.36 and 1.42 Å (116° apart)"}, "lowest_mixture_of_other_formulas": [{"formula": "NH3·H2O", "space_group": "Pbca", "share_of_atoms": 0.384, "formation_energy_eV_per_atom": -0.675}, {"formula": "CH4", "space_group": "I-43m", "share_of_atoms": 0.308, "formation_energy_eV_per_atom": -0.258, "structure_is_from": "the Materials Project"}, {"formula": "C", "share_of_atoms": 0.294}, {"formula": "Ni", "share_of_atoms": 0.014}], "energy_above_that_mixture_meV_per_atom": 167}, "measured": ["Measured at an unlisted temperature: a = 7.476 Å, b = 8.557 Å, c = 10.995 Å, α = 78.36°, β = 73.98° and γ = 73.73° (Guo and Lin, Acta Crystallographica E, 2008; COD 2218856). The relaxed volume is 6.9% smaller. In the measured cell, the relaxed fractional coordinates put every atom but H within 0.26 Å of its measured place, and every H within 0.40 Å. A measured place of H is often rough, above all where it was found with X-rays, which hardly see H and put it too near the atom that it is bonded to."], "notes_on_the_results": {"notes": ["DFT reaches this structure both by itself and after a learned potential has taken the relaxation's first steps. No distortion of lower symmetry was looked for, except any that an order of spins or orbitals brings, so the crystal may be unstable against one.", "Another state ties with parallel spins, which are shown by convention.", "Its volume ends 7% smaller than in the measured structure from which it began. The calculation leaves out thermal and zero-point expansion.", "The strongest bonds, judged by their lengths, form separate NiC₂₆O₄N₄H₃₈ groups, and the shortest contact between those is H–H at 2.17 Å. Between atoms other than H it is C–C at 3.28 Å.", "The magnetic order is undecided, since the lowest states are too close to rank with confidence. The spins lie 7.3 Å or more apart and hardly couple, so they would be paramagnetic at all but the lowest temperatures.", "The gap depends on the order: in r²SCAN+rVV10 and on the same k-points, another state, with opposed spins and no net moment, has a gap that is 0.06 eV wider.", "The band gap is indirect, from the zone-boundary point k = (0.5, 0.5, 0.5) to the zone-boundary point k = (0.5, 0, 0). Both edges of the gap belong to the majority spin. The least direct gap within one spin lies at the zone-boundary point k = (0.5, 0.5, 0). Here k is in the reciprocal axes of the conventional cell."]}, "run_times": {"relaxation_and_ground_state": ["The learned potential PET-OMat, first guess at the structure, which DFT may not use (73 atoms): 69 s on 4 vCPUs (AMD EPYC).", "r²SCAN+rVV10 single point, 20 runs: from 8 s (73 atoms, 18 k-points, spin-polarised, light settings) to 70 s (73 atoms, 80 k-points, spin-polarised) on 16 vCPUs, summing to 5.4 min.", "r²SCAN+rVV10 relaxation, 8 runs: from 24 s (73 atoms, 80 k-points, 2 steps) to 1.9 min (146 atoms, 40 k-points, spin-polarised, 2 steps) on 16 vCPUs, summing to 6.1 min.", "r²SCAN+rVV10 single point with band energies, 3 runs (73 atoms, 80 k-points, spin-polarised): from 45 s (bands at 15 k-points) to 3.4 min (bands at 95 k-points) on 16 vCPUs, summing to 5.1 min.", "Together these used 4.5 vCPU-hours."]}}